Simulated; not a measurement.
{"formula": "Ca3NiZn", "space_group": "C2/m", "property": "relaxed structure and formation energy", "method": {"name": "r²SCAN", "program": "dft", "known_error": "On alloys and other crystals with few anions or none in our tests, it missed measured formation enthalpies by 0.05 eV per atom and volumes by 1.5% on average. Its competing phases and elements may have used any of our builds. Put on one zero, their energies agreed within 0.13 meV per atom in nine of ten, but about one magnetic run in fifty ended in another state."}, "notes": ["A learned potential took the relaxation's first steps, and DFT finished it. No distortion of lower symmetry was looked for, except any that an order of spins or orbitals brings, so the crystal may be unstable against one.", "The hull is built from a list of measured and predicted phases of these elements, in the same method. Most of those were relaxed by a learned potential and then loosely by DFT, which in a few left the potential's cell as it was.", "In our tests the cohesive energies of 22 transition metals missed by 0.4 eV per atom on average, and a compound carries its elements' errors in proportion.", "The states at the Fermi level are averaged over about 0.1 eV.", "A label such as Ca1 counts that element's sites, in the structure's order.", "The formation energy is relative to fcc Ca, ferromagnetic fcc Ni and hcp Zn.", "Our list of phases has no other structure of this formula, so none was compared."], "values": {"formation_energy_eV_per_atom": -0.093, "energy_above_hull_meV_per_atom": 61, "cohesive_energy_eV_per_atom": 2.57, "band_gap_eV": 0.0, "states_at_fermi_level_per_eV_per_atom": 0.65, "unenhanced_sommerfeld_coefficient_mJ_per_K2_per_mol_of_atoms": 1.52, "density_g_per_cm3": 3.06, "volume_Å3_per_atom": 26.48, "magnetic_order": "none", "dimensions_of_bonding": 3, "is_polar": false, "nearest_neighbours_Å": {"Ni–Ni": 2.28, "Zn–Zn": 2.48, "Ca–Ni": 2.87}, "neighbours": {"Ca1": "2 Ni at 2.87 Å (93° apart), 2 Zn at 3.20 Å and 8 Ca at 3.45 to 3.77 Å", "Ca2": "2 Ni at 2.98 Å (45° apart), 4 Zn (2 at 3.34 and 2 at 3.38 Å) and 5 Ca at 3.64 to 3.70 Å", "Ca3": "4 Ni (2 at 2.90 and 2 at 3.55 Å, the nearest two 46° apart), 2 Zn at 3.25 Å and 3 Ca (1 at 3.45, 1 at 3.53 and 1 at 3.65 Å)", "Ni": "1 Ni at 2.28 Å and 8 Ca (6 at 2.87 to 2.98 and 2 at 3.55 Å)", "Zn": "1 Zn at 2.48 Å and 8 Ca at 3.20 to 3.38 Å"}, "lowest_mixture_of_other_formulas": [{"formula": "Ca8Ni3Zn", "space_group": "Cm", "share_of_atoms": 0.533, "formation_energy_eV_per_atom": -0.108, "structure_is_from": "our own calculations"}, {"formula": "Ca3NiZn2", "space_group": "Pnma", "share_of_atoms": 0.4, "formation_energy_eV_per_atom": -0.213, "structure_is_from": "Alexandria"}, {"formula": "Ca2Zn", "space_group": "I4/mmm", "share_of_atoms": 0.067, "formation_energy_eV_per_atom": -0.171, "structure_is_by_analogy": true}], "energy_above_that_mixture_meV_per_atom": 61}, "structure": {"cell": {"a": 10.259, "b": 6.441, "c": 8.946, "beta": 116.37}, "sites": [["Ca", "4i", 0.0242, 0, 0.2323], ["Ca", "4i", 0.2914, 0, 0.6722], ["Ca", "4i", 0.3113, 0, 0.1299], ["Ni", "4g", 0, 0.3227, 0], ["Zn", "4h", 0, 0.3077, 0.5]], "relaxed_in": "r²SCAN", "before_relaxation": {"source": "a calculated one from the Alexandria database", "space_group": "C2/m", "cell": {"a": 10.26, "b": 6.532, "c": 8.972, "beta": 116.92}, "sites": [["Ca", "4i", 0.0255, 0, 0.2351], ["Ca", "4i", 0.2923, 0, 0.6739], ["Ca", "4i", 0.3107, 0, 0.1294], ["Ni", "4g", 0, 0.3194, 0], ["Zn", "4h", 0, 0.305, 0.5]]}}, "notes_on_the_results": {"notes": ["No lower state came from starting with parallel spins."]}, "run_times": {"relaxation_and_ground_state": ["The learned potential PET-OMat, first guess at the structure, which DFT may not use (10 atoms): 7 s on 4 vCPUs (AMD EPYC).", "r²SCAN single point, 2 runs (10 atoms): 12 s (144 k-points, light settings) and 24 s (45 k-points, spin-polarised) on 4 vCPUs (AMD EPYC).", "r²SCAN single point, 3 runs (10 atoms): from 10 s (144 k-points, spin-polarised, light settings) to 15 s (320 k-points) on 16 vCPUs (AMD EPYC), summing to 38 s.", "r²SCAN relaxation (10 atoms, 144 k-points, 5 steps): 15 s on 16 vCPUs (AMD EPYC).", "r²SCAN single point with band energies (10 atoms, 196 k-points, bands at 268 k-points): 19 s on 16 vCPUs (AMD EPYC).", "Together these used 22 vCPU-minutes."]}}